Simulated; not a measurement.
{"property": "core-level binding energies and their shifts (XPS)", "surface": "bare amorphous InGaZnO₄", "species": "SiF4 (silicon tetrafluoride), adsorbed whole. Its Si is bonded to 2 O of the surface; 1 of its F is bonded to 1 Zn of the surface; 1 of its F is bonded to 1 Ga of the surface; 1 of its F is bonded to 1 In of the surface.", "structure_from": "r²SCAN+rVV10 in our DFT code relaxed it, after a search with a learned potential. It's the lowest structure found in which the adsorbate stays whole, and its reactions, which may lead lower, weren't searched for. In that functional it lies at -2.02 eV from the clean slab and the free adsorbate.", "series": ["Core levels after adsorption of the compounds SiX4 on bare amorphous InGaZnO₄, changing the ligands"], "slab": "The slab was cut from a glass that the learned potential PET-MAD-S 1.6 quenched from the melt, and that r²SCAN+rVV10 relaxed to zero stress. Its lower part is held, and carries three split water molecules. That potential placed the water, and annealed the slab, and r²SCAN+rVV10 then chose among several forms. Here its cell has 51 O, 12 Zn, 12 In, 12 Ga, 6 H, Si and 4 F in all, on 1.16 nm², which makes 0.86 of the added species per nm². This is one patch of 1.2 nm² of one glass, whose sites differ from each other and from other patches'.", "definition": "A binding energy is the energy that takes one electron out of that atom's core shell, with the other electrons relaxed and the nuclei held, as in the main line of an X-ray photoelectron spectrum (XPS). It counts from the clean face's vacuum level, with the substrate's own lines held where they are on the clean face, as spectra are aligned in practice. A measured spectrum counts from the sample's Fermi level, and so lies several eV lower, so it's the distances between the lines here, the substrate's included, that compare with one. A shift is this line less the other, so that a positive one is a higher binding energy. Its initial-state part is the change in the depth of the shell's Kohn–Sham level without a hole, and its final-state part is the rest, which is negative where the hole is better screened. Satellites, multiplets and vibrations are left out.", "method": "Plane-wave PAW DFT in VASP 6.6.1, in r²SCAN, HSE06 and PBEsol, all on that one structure, with a cutoff of 450 eV, real-space projectors, Gaussian smearing of 0.05 eV, the Γ point, and the Coulomb kernel cut off across the vacuum. The PAW files are O, Zn, In_d, Ga_d, H, Si_GW and F. Each energy is the difference of two self-consistent total energies, with and without the hole (ΔSCF). The hole is spherical and has no spin, and the rest of the core is frozen. The runs have no spin. The electron leaves the slab. Our own classical correction turns the thin slab, with a hole in every cell, into a thick solid with one hole. It treats the hole as a charge in a layered dielectric (after Komsa and Pasquarello, Phys. Rev. Lett. 110, 095505, 2013), whose permittivity is the slab's own answer to a field in r²SCAN. With a hole the bands' fillings are held, with few or no empty bands, so VASP's warnings of too few bands and of their order are expected. The energy is minimised until a step gains under 3 meV, or for at most 16 steps (twice, if those still gain over 30), in PBEsol from the ground state's orbitals, and then in each other functional from the last one's. That aims at the state which grows out of the ground state, though where the hole pulls an empty level down, electrons can drift into it. Charges are Bader's, from critic2, and count the hole's own. They're only a rough guide to a shift, since a hole makes its atom's basin swell, and the border between two atoms of one element moves easily. So a species' gain of Bader electrons overstates what the hole draws from the slab, most of all where its atom is bonded to the surface. A bond here is a distance within about 0.4 Å of the sum of two covalent radii.", "scale": "The calculation gives only differences, so each functional is made to match one measured line of each element, which no shift depends on: Si 2p3/2 at 107.1 eV in SiH4 gas (our estimate from the 107.3 eV that Ozaki et al., 2016 give for Si 2p, which we take for the doublet's centre); F 1s at 694.31 eV in HF gas (as given by Beach, 1985); Zn 2p3/2 at 1021.8 eV from the Fermi level in zinc (as given by the X-Ray Data Booklet), with HSE06 made to match r²SCAN on ZnMe2 gas instead; In 3d5/2 at 443.9 eV from the Fermi level in indium (as given by the X-Ray Data Booklet), with HSE06 made to match r²SCAN on InMe3 gas instead; Ga 2p3/2 at 1116.4 eV from the Fermi level in gallium (as given by the X-Ray Data Booklet), with HSE06 made to match r²SCAN on GaMe3 gas instead; O 1s at 539.9 eV in H2O gas (as given by Ozaki et al., 2016). ", "known_errors": "Our lab check was on OH, water and small molecules on oxides, half of them on TiO₂. r²SCAN missed 14 measured shifts between two lines of one element in one sample by 0.30 eV on average, or 11% of their mean size (HSE06 by 0.31 eV and PBEsol by 0.29 eV), and by 1.1 at most, and had the right sign in 14 of the 14 of 0.2 eV or more. It missed 4 distances between lines of unlike elements by 0.34 eV on average, or 0.16% (HSE06 by 0.26 eV and PBEsol by 0.53 eV), and by 0.5 at most. That met our own marks. It had no case like this one, with such a species on this sort of substrate, so these values' errors may be larger. The scale of Zn, In and Ga is set in a metallic crystal, and carries over to other materials less well. On such scales r²SCAN's binding energies of gases were off from measurements by -0.1 to +0.1 eV for Sn, -1.2 to -0.3 eV for Ti, -1.1 to -0.3 eV for Cr, +0.3 to +0.4 eV for Fe and +0.2 to +0.9 eV for Co (at most 0.3%), and no other element was tested. A distance between such a line and another element's has that error too, and shifts between like compounds should be surer. On the molecules by which we chose the PAW files, r²SCAN's shifts differed on average from those of all-electron PySCF, whose whole core relaxes, by 0.18 eV for Si (7%; 6 molecules; 0.11 eV in the final-state part alone), 0.03 eV for F (3%; 8 molecules; 0.01 eV in the final-state part alone), 0.14 eV for Zn (6%; 3 molecules; 0.29 eV in the final-state part alone), 0.04 eV for In (2%; 3 molecules; 0.08 eV in the final-state part alone), 0.04 eV for Ga (2%; 4 molecules; 0.29 eV in the final-state part alone) and 0.03 eV for O (2%; 8 molecules; 0.05 eV in the final-state part alone). In tests on a few insulators and semiconductors, a line moved by 0.03 eV on average and 0.16 at most with the holes twice as far apart, at the same coverage (21 holes, in PBEsol); by 0.03 eV on average and 0.10 at most with a thicker slab (9 holes, in PBEsol); by 0.01 eV on average and 0.08 at most with a finer k-mesh (15 holes, in PBEsol); by 0.03 eV on average and 0.13 at most with a cutoff of 600 eV and exact projectors (9 holes, in r²SCAN). Between our thin slabs of one compound, the distance of the substrate's own lines from each other varies by up to about 0.4 eV (0.7 in SrTiO₃). No shift of a surface species from a free molecule was checked against measurements, and such a one also has the error of the face's vacuum level. The lines are for this coverage, and include the field of the species in the other cells. In three PBEsol tests outside metals, a quarter of the coverage moved a line by 0.14 to 0.37 eV, or 14 to 27% of the species' change to the vacuum level. A line also depends on its structure: bonds 0.02 Å shorter moved one molecule's Hf 4f by 0.22 eV.", "not_calculated": "The lines of 1 further sort of atom in or beside the species.", "substrate": {"about": "Its own lines are of a hole on one atom near the clean slab's middle, which is only 5 Å under its outermost atoms, moved by their initial-state shifts to the mean of that element's atoms there.", "binding_energy_eV": {"In 3d5/2": {"r²SCAN": 450.38, "HSE06": 450.5, "PBEsol": 450.19}, "Ga 2p3/2": {"r²SCAN": 1123.01, "HSE06": 1123.15, "PBEsol": 1122.76}, "Zn 2p3/2": {"r²SCAN": 1027.16, "HSE06": 1027.3, "PBEsol": 1027.0}, "O 1s": {"r²SCAN": 536.04, "HSE06": 536.05, "PBEsol": 536.09}}, "standard_deviation_of_those_atoms'_levels_in_r²SCAN_eV": {"In": 0.25, "Ga": 0.2, "Zn": 0.23, "O": 0.27}, "electronic_permittivity_in_the_slab's_middle_in_r²SCAN": 4.2, "change_of_the_vacuum_level_from_the_clean_face's_in_r²SCAN_eV": 0.55}, "lines": [{"line": "Si 2p3/2", "atom": "Si1", "which_is": "Si in SiF4, bonded to 4 F, and to 2 O of the surface", "atoms_like_it_with_itself": 1, "bond_lengths_ang": {"F": [1.6, 1.72, 1.73, 1.74], "surface O": [1.76, 1.9]}, "height_over_the_clean_face's_outermost_heavy_atom_ang": 0.0, "binding_energy_eV": {"r²SCAN": 109.32, "HSE06": 109.41, "PBEsol": 108.93}, "shifts": [{"from": "free SiF4's Si bonded to 4 F", "eV": {"r²SCAN": -2.55, "HSE06": -2.56, "PBEsol": -2.66}, "initial-state_part_in_r²SCAN_eV": -0.24, "final-state_part_in_r²SCAN_eV": -2.31}], "in_r²SCAN": {"bader_charge_without_and_with_the_hole_e": [3.28, 3.47], "species'_gain_of_bader_electrons_with_the_hole": 0.44, "correction_for_the_hole's_images_already_included_eV": 2.78}}, {"line": "F 1s", "atom": "F2", "which_is": "F in SiF4, bonded to Si, and to In of the surface", "atoms_like_it_with_itself": 1, "bond_lengths_ang": {"Si": [1.74], "surface In": [2.3]}, "height_over_the_clean_face's_outermost_heavy_atom_ang": -0.2, "binding_energy_eV": {"r²SCAN": 691.43, "HSE06": 691.41, "PBEsol": 691.28}, "shifts": [{"from": "free SiF4's F bonded to Si", "eV": {"r²SCAN": -3.14, "HSE06": -3.15, "PBEsol": -3.25}, "initial-state_part_in_r²SCAN_eV": -0.8, "final-state_part_in_r²SCAN_eV": -2.34}], "in_r²SCAN": {"bader_charge_without_and_with_the_hole_e": [-0.84, -0.05], "species'_gain_of_bader_electrons_with_the_hole": 0.19, "correction_for_the_hole's_images_already_included_eV": 2.74}}, {"line": "F 1s", "atom": "F3", "which_is": "F in SiF4, bonded to Si, and to Ga of the surface", "atoms_like_it_with_itself": 1, "bond_lengths_ang": {"Si": [1.72], "surface Ga": [2.1]}, "height_over_the_clean_face's_outermost_heavy_atom_ang": -0.1, "binding_energy_eV": {"r²SCAN": 691.55, "HSE06": 691.5, "PBEsol": 691.42}, "shifts": [{"from": "free SiF4's F bonded to Si", "eV": {"r²SCAN": -3.02, "HSE06": -3.05, "PBEsol": -3.1}, "initial-state_part_in_r²SCAN_eV": -0.78, "final-state_part_in_r²SCAN_eV": -2.24}], "in_r²SCAN": {"bader_charge_without_and_with_the_hole_e": [-0.82, -0.04], "species'_gain_of_bader_electrons_with_the_hole": 0.19, "correction_for_the_hole's_images_already_included_eV": 2.76}}, {"line": "F 1s", "atom": "F4", "which_is": "F in SiF4, bonded to Si, and to Zn of the surface", "atoms_like_it_with_itself": 1, "bond_lengths_ang": {"Si": [1.73], "surface Zn": [1.99]}, "height_over_the_clean_face's_outermost_heavy_atom_ang": 0.2, "binding_energy_eV": {"r²SCAN": 691.6, "HSE06": 691.56, "PBEsol": 691.47}, "shifts": [{"from": "free SiF4's F bonded to Si", "eV": {"r²SCAN": -2.97, "HSE06": -2.99, "PBEsol": -3.05}, "initial-state_part_in_r²SCAN_eV": -0.83, "final-state_part_in_r²SCAN_eV": -2.14}], "in_r²SCAN": {"bader_charge_without_and_with_the_hole_e": [-0.81, -0.03], "species'_gain_of_bader_electrons_with_the_hole": 0.2, "correction_for_the_hole's_images_already_included_eV": 2.8}}, {"line": "F 1s", "atom": "F5", "which_is": "F in SiF4, bonded to Si", "atoms_like_it_with_itself": 1, "bond_lengths_ang": {"Si": [1.6]}, "height_over_the_clean_face's_outermost_heavy_atom_ang": 1.6, "binding_energy_eV": {"r²SCAN": 690.95, "HSE06": 690.92, "PBEsol": 690.89}, "shifts": [{"from": "free SiF4's F bonded to Si", "eV": {"r²SCAN": -3.62, "HSE06": -3.63, "PBEsol": -3.64}, "initial-state_part_in_r²SCAN_eV": -2.21, "final-state_part_in_r²SCAN_eV": -1.41}], "in_r²SCAN": {"bader_charge_without_and_with_the_hole_e": [-0.83, 0.01], "species'_gain_of_bader_electrons_with_the_hole": 0.17, "correction_for_the_hole's_images_already_included_eV": 3.05}}, {"line": "Zn 2p3/2", "atom": "Zn6", "which_is": "surface Zn bonded to 3 O, and to F of the species", "atoms_like_it_with_itself": 1, "bond_lengths_ang": {"O": [1.91, 1.95, 2.02], "species F": [1.99]}, "height_over_the_clean_face's_outermost_heavy_atom_ang": -1.7, "binding_energy_eV": {"r²SCAN": 1028.01, "HSE06": 1028.19, "PBEsol": 1027.79}, "shifts": [{"from": "the substrate's own line", "eV": {"r²SCAN": 0.85, "HSE06": 0.89, "PBEsol": 0.79}, "initial-state_part_in_r²SCAN_eV": 0.52, "final-state_part_in_r²SCAN_eV": 0.33}], "in_r²SCAN": {"bader_charge_without_and_with_the_hole_e": [1.32, 1.91], "correction_for_the_hole's_images_already_included_eV": 2.53}}, {"line": "In 3d5/2", "atom": "In7", "which_is": "surface In bonded to 4 O, and to F of the species", "atoms_like_it_with_itself": 1, "bond_lengths_ang": {"O": [1.97, 2.07, 2.1, 2.3], "species F": [2.3]}, "height_over_the_clean_face's_outermost_heavy_atom_ang": -1.2, "binding_energy_eV": {"r²SCAN": 450.9, "HSE06": 451.01, "PBEsol": 450.71}, "shifts": [{"from": "the substrate's own line", "eV": {"r²SCAN": 0.51, "HSE06": 0.5, "PBEsol": 0.52}, "initial-state_part_in_r²SCAN_eV": 0.28, "final-state_part_in_r²SCAN_eV": 0.23}], "in_r²SCAN": {"bader_charge_without_and_with_the_hole_e": [1.89, 2.34], "correction_for_the_hole's_images_already_included_eV": 2.56}}, {"line": "Ga 2p3/2", "atom": "Ga8", "which_is": "surface Ga bonded to 4 O, and to F of the species", "atoms_like_it_with_itself": 1, "bond_lengths_ang": {"O": [1.81, 1.87, 1.94, 1.95], "species F": [2.1]}, "height_over_the_clean_face's_outermost_heavy_atom_ang": -2.2, "binding_energy_eV": {"r²SCAN": 1123.83, "HSE06": 1124.0, "PBEsol": 1123.54}, "shifts": [{"from": "the substrate's own line", "eV": {"r²SCAN": 0.81, "HSE06": 0.85, "PBEsol": 0.78}, "initial-state_part_in_r²SCAN_eV": 0.41, "final-state_part_in_r²SCAN_eV": 0.4}], "in_r²SCAN": {"bader_charge_without_and_with_the_hole_e": [1.97, 2.36], "correction_for_the_hole's_images_already_included_eV": 2.49}}, {"line": "O 1s", "atom": "O9", "which_is": "surface O bonded to Ga, Zn and In, and to Si of the species", "atoms_like_it_with_itself": 1, "bond_lengths_ang": {"Ga": [1.95], "Zn": [2.02], "In": [2.24], "species Si": [1.9]}, "height_over_the_clean_face's_outermost_heavy_atom_ang": -1.8, "binding_energy_eV": {"r²SCAN": 536.92, "HSE06": 536.95, "PBEsol": 536.93}, "shifts": [{"from": "the substrate's own line", "eV": {"r²SCAN": 0.88, "HSE06": 0.9, "PBEsol": 0.84}, "initial-state_part_in_r²SCAN_eV": 0.57, "final-state_part_in_r²SCAN_eV": 0.31}], "in_r²SCAN": {"bader_charge_without_and_with_the_hole_e": [-1.39, -0.86], "correction_for_the_hole's_images_already_included_eV": 2.53}}], "agreement_of_the_functionals": {"shifts_whose_sign_they_agree_on": 9, "shifts_whose_sign_they_disagree_on": 0, "their_mean_span": "0.07 eV, or 3% of the shifts' mean size"}, "clean_face's_top_atoms'_binding_energies_in_r²SCAN_eV": ["Ga bonded to 4 O, 2.5 Å deep: 1122.68", "Ga bonded to 4 O, 1.2 Å deep: 1123.17", "Zn bonded to 3 O, 3.0 Å deep: 1027.48", "Zn bonded to 3 O, 1.9 Å deep: 1028.13", "O bonded to Ga and In, 0.0 Å deep: 535.19", "In bonded to 4 O, 1.1 Å deep: 450.23", "O bonded to 2 Ga and Zn, 3.1 Å deep: 536.43", "O bonded to Zn and 2 Ga, 0.9 Å deep: 537.14", "O bonded to Ga, Zn and In, 2.0 Å deep: 536.06", "O bonded to Ga, Zn and In, 2.1 Å deep: 536.50", "O bonded to 3 Ga, 2.8 Å deep: 535.98", "O bonded to 3 Ga, 1.5 Å deep: 537.15", "O bonded to 2 Ga, 0.4 Å deep: 535.70"], "structure": {"about": "In Å, with z along the outward normal. The atoms with lines are numbered, and the rest of the species and the slab's nearest atoms follow.", "cell_ang": [[10.829, 0.0, 0.0], [0.318, 10.751, 0.0], [0.0, 0.0, 23.0]], "atoms": ["Si1 0.00 0.00 0.00", "F2 1.47 -0.92 -0.17", "F3 -1.49 0.87 -0.10", "F4 -0.81 -1.52 0.15", "F5 0.12 0.16 1.58", "Zn6 -0.90 -2.17 -1.73", "In7 2.75 0.65 -1.24", "Ga8 -1.72 1.14 -2.16", "O9 -0.36 -0.23 -1.85", "O 0.99 1.41 -0.38", "O -3.45 0.65 -2.39", "O -1.11 2.88 -1.85", "O -2.74 -2.29 -2.22", "O -1.05 1.06 -3.98", "O 0.43 -3.40 -2.46", "O 4.64 1.09 -0.92", "O 2.37 -0.75 -2.70", "In 0.64 -0.23 -3.86", "O 2.13 2.42 -2.58", "Zn 2.39 -2.60 -2.40", "Ga -3.22 -4.02 -1.88", "Ga 0.73 2.84 -1.49", "Ga 5.53 1.03 -2.47", "Ga -0.16 -3.81 -4.22", "Ga -1.34 2.67 -4.90", "O -0.05 -2.01 -4.82", "In 7.26 -1.02 -3.72", "O -1.86 -5.05 -2.87", "O -2.86 3.42 -4.20", "O 5.20 -0.55 -3.46"]}, "run_times": ["the ground state of a slab in VASP, in PBEsol and then r²SCAN and then HSE06, with its answer to a field (98 atoms): 2,508 s on 16 vCPUs (Intel Xeon).", "a core hole of a slab in VASP, in PBEsol and then r²SCAN and then HSE06, 9 runs (98 atoms): 688 to 1,503 s each on 16 vCPUs (AMD EPYC, Intel Xeon)."]}